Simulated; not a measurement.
{"formula": "Mg2Pd2Zn3", "space_group": "C2/m", "property": "plasma frequency and Fermi velocity", "method": {"name": "r²SCAN", "program": "The DFT code and BoltzTraP2 26.3.1", "known_error": "In our tests on 28 metals, its plasma frequencies missed the measured ones by 13% in the median and were mostly too high, most of all in the magnets Fe and FeSn, at 1.7 and 2.6 times the measured."}, "notes": ["BoltzTraP2 interpolated the bands from 10863 irreducible k-points. The sums over the Fermi surface are at 300 K, without spin–orbit coupling. The plasma frequency is Drude's, unscreened. All electrons are taken to have one mean free path λ, which isn't calculated. Correlations that make electrons heavier are left out."], "structure": {"cell": {"a": 9.016, "b": 4.156, "c": 6.457, "beta": 110.26}, "sites": [["Mg", "4i", 0.359, 0, 0.2308], ["Pd", "4i", 0.3516, 0, 0.8001], ["Zn", "2a", 0, 0, 0], ["Zn", "4i", 0.1207, 0, 0.4349]], "relaxed_in": "r²SCAN", "starting_structure": "a calculated one from the Alexandria database"}, "values": {"plasma_frequency_eV": 7.18, "rms_fermi_velocity_1e5_m_per_s": 9.66, "resistivity_times_mean_free_path_1e-16_ohm_m2": 9.67, "lowest_plasma_frequency_eV": 6.51, "highest_plasma_frequency_eV": 7.61, "resistivity_times_mean_free_path_along_best_axis_1e-16_ohm_m2": 8.84, "resistivity_times_mean_free_path_along_worst_axis_1e-16_ohm_m2": 11.2}, "ground_state": {"method": "r²SCAN", "program": "dft", "energy_above_hull_meV_per_atom": 60, "magnetic_order": "none"}, "notes_on_the_results": {"notes": ["The plasma frequency is 7.61 eV at 9° from the normal to the ab plane, 7.37 along b and 6.51 at 9° from a, with a root mean square of 7.18. On their own k-mesh, these sums have 0.34 states per eV and atom at the Fermi level.", "The resistivity times λ is 8.84 × 10⁻¹⁶ Ω m² at 9° from the normal to the ab plane, 9.27 along b and 11.2 at 9° from a, with a harmonic mean of 9.67."]}, "run_times": {"this_property": ["r²SCAN single point with band energies, 14 runs (7 atoms, 400 k-points): from 9 s (bands at 205 k-points) to 26 s (bands at 2,172 k-points) on 16 vCPUs (AMD EPYC), summing to 4.3 min.", "BoltzTraP2, band interpolation and Boltzmann transport, 3 runs (7 atoms, 5 bands): from 12 s (518 irreducible k-points) to 19 s (1,357 irreducible k-points) on 4 vCPUs (AMD EPYC), summing to 44 s.", "BoltzTraP2, band interpolation and Boltzmann transport, 2 runs (7 atoms, 5 bands): 72 s (3,946 irreducible k-points) and 9.0 min (10,863 irreducible k-points) on 32 vCPUs (AMD EPYC).", "Together these used 6.6 vCPU-hours."]}}